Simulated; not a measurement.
{"material": "amorphous Sb₄₉Ge₁₉Te₃₂", "nominal_atomic_percent": {"Ge": 19.0, "Sb": 49.0, "Te": 32.0}, "how_its_cells_were_made": "A learned potential (a NEP) cooled 6 melts of about 100 atoms (starting temperature 1200 K) at 0.7 to 2.1 K/ps, under 0.3 GPa, and another, PET-MAD, annealed them. VASP, in r²SCAN+rVV10 without spin, then relaxed each glass's atoms and volume at 0 K. The melts were cooled under a load, which was chosen to bring six trial glasses near their measured densities. So fast a quench leaves more disorder than a real glass has, and the composition may really crystallise or unmix.", "cell": "Number 1 of 6. One cell's values scatter about the glass's.", "atoms_in_the_cell": {"Ge": 19, "Sb": 48, "Te": 31}, "structure": {"method": "A learned potential's quench, last relaxed in r²SCAN+rVV10 by our DFT code.", "cubic_cell_side_angstrom": 14.496, "positions_angstrom": {"Ge": [[10.55, 6.27, 6.09], [11.4, 8.67, 11.6], [6.01, 1.94, 7.24], [10.77, 11.38, 10.13], [0.49, 11.67, 6.4], [4.07, 5.1, 9.07], [9.76, 0.93, 6.11], [2.72, 6.63, 7.53], [1.3, 10.84, 8.63], [6.05, 14.02, 7.7], [9.88, 11.87, 13.69], [12.29, 4.47, 10.57], [8.47, 11.9, 9.32], [7.1, 7.64, 14.17], [1.67, 13.85, 5.67], [4.57, 4.64, 12.72], [3.04, 1.06, 4.03], [8.88, 8.21, 12.32], [11.93, 3.6, 3.37]], "Sb": [[9.94, 5.59, 13.97], [12.31, 11.98, 6.32], [10.9, 7.35, 1.85], [11.23, 1.38, 13.9], [3.61, 2.63, 6.32], [6.61, 13.62, 10.31], [1.87, 4.91, 12.55], [4.38, 2.77, 2.13], [3.11, 12.29, 13.56], [6.19, 6.39, 6.74], [6.38, 3.62, 9.32], [2.61, 7.0, 0.53], [13.37, 14.22, 4.48], [5.54, 10.18, 5.24], [8.51, 4.74, 7.22], [11.91, 9.47, 7.86], [7.81, 2.63, 5.37], [1.63, 4.68, 1.97], [9.58, 4.52, 11.22], [8.43, 13.16, 6.82], [0.07, 8.41, 0.76], [0.79, 7.56, 10.86], [2.51, 6.16, 4.77], [13.68, 12.07, 12.62], [11.37, 1.43, 8.26], [12.11, 3.94, 0.54], [0.76, 10.7, 2.43], [3.07, 1.5, 14.43], [3.99, 12.6, 6.73], [0.55, 3.06, 14.31], [7.15, 7.79, 4.38], [0.44, 3.41, 6.11], [4.94, 4.66, 4.82], [5.72, 5.27, 0.61], [13.71, 9.9, 10.1], [2.08, 13.7, 1.5], [4.33, 11.6, 2.97], [2.68, 13.05, 9.36], [8.03, 11.47, 4.57], [7.99, 7.27, 9.92], [6.52, 11.45, 1.04], [12.71, 12.13, 2.46], [2.11, 3.45, 10.04], [1.14, 9.53, 5.01], [8.18, 3.68, 0.77], [13.28, 7.88, 5.73], [6.72, 0.94, 1.9], [9.17, 9.16, 5.99]], "Te": [[13.78, 13.97, 0.51], [12.07, 3.93, 6.33], [9.36, 13.31, 1.22], [0.4, 5.69, 8.58], [4.79, 6.74, 11.12], [12.44, 13.2, 8.86], [4.61, 11.54, 10.72], [5.48, 13.98, 4.14], [1.49, 14.09, 12.05], [10.81, 13.46, 11.86], [0.17, 2.15, 3.45], [4.72, 2.27, 11.31], [1.3, 10.01, 12.95], [10.78, 6.93, 9.2], [8.87, 1.33, 9.5], [8.53, 9.07, 1.47], [10.76, 0.93, 3.63], [3.85, 7.95, 2.91], [0.45, 0.93, 7.54], [13.07, 6.53, 12.42], [4.97, 9.39, 14.24], [7.22, 9.7, 8.43], [11.86, 10.12, 14.08], [8.01, 10.71, 12.25], [8.6, 2.2, 12.82], [13.69, 6.16, 2.77], [11.49, 9.33, 4.02], [3.27, 9.01, 8.48], [12.91, 2.08, 11.68], [5.67, 13.97, 14.15], [9.63, 5.43, 3.55]]}}, "density": {"method": "The volume that VASP's r²SCAN+rVV10 gave after the learned potential's quench.", "known_error": "It was about 4% under the measured density in 32 chalcogenide glasses and films.", "g_per_cm3": 6.09}, "thermal_conductivity": {"method": "Calculated by the harmonic theory of Allen and Feldman, in r²SCAN+rVV10 without spin, by our plane-wave PAW DFT code. That relaxed the cell's atoms again at its volume, to 0.003 eV/Å, and found its force constants by perturbation theory, at 300 eV and Γ. They were interpolated to 4×4×4 wavevectors. The long-ranged forces of the Born charges are left out in this cell, where the filled and empty levels at that k-point, which may be a defect's, lie within 0.5 eV, and the levels there are smeared by 0.05 eV. A mode's diffusivity sums its couplings to the others by the heat flux, and we gave that sum's delta function a Gaussian's standard deviation of 0.3 meV, which is four spacings of the lower half of the modes. The modes have Bose–Einstein statistics, and the structure is frozen at every temperature. Anharmonicity, the long free paths of sound waves, any electrons' heat and a film's interfaces are left out.", "known_error": "It usually reads low, and it failed its check on changes. For about 35 chalcogenide glasses and films at room temperature, it gave a median of about 0.75 of the measured value, and 0.6 to 1.15 for eight in ten. Most bulk selenides read about 0.7, as did Ge₂Sb₂Te₅, the best-measured film, while one laboratory's films and two Te-rich glasses mostly read high. It followed the changes among bulk Ge–Ga–Se glasses, but among like tellurides it did worse than assuming none. Other temperatures are unchecked, and many such glasses soften or crystallise below 600 K.", "at_300_k_w_per_m_k": 0.207, "along_x_y_and_z_at_300_k_w_per_m_k": [0.202, 0.223, 0.196], "by_temperature_w_per_m_k": {"100 K": 0.192, "150 K": 0.201, "200 K": 0.204, "250 K": 0.206, "300 K": 0.207, "400 K": 0.208, "500 K": 0.208, "600 K": 0.208}}, "notes_on_the_results": {"remarks": ["1 of the 6 melts showed Bragg peaks at first, and ended amorphous only when cooled again, faster."]}, "run_times": ["r²SCAN+rVV10 relaxation, perturbation theory and Allen–Feldman sums in our DFT code (98 atoms): 914 s on 16 vCPUs (AMD EPYC)."]}